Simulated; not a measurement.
{"step": "Ru(chd)(CO)3* → Ru(CO)3* + chd*", "covered_by": "CH3CH(CH2)CH3*, 3 in the cell, or 1.9 a nm²", "abbreviations": {"CH3CH(CH2)CH3": "isobutyl, C4H9", "chd": "1,3-cyclohexadiene, C6H8"}, "face": "RuAl(100)", "about": "Part of a network of reactions for the thermal atomic layer deposition of RuAl on itself. The slab was cut from the crystal at rev-vdW-DF2's lattice (a = 2.993 Å), and is 8.8 Å thick, with its lowest 57% of atoms held and Al outermost. In rev-vdW-DF2 it had the lowest surface energy of 8 endings of 5 low-index faces that aren't polar, each in its smallest cell, at chemical potentials midway between those of the film's equilibria with its two neighbouring solids. In rev-vdW-DF2's tests of this slab with Cl, CO and an adatom, a finer k-mesh than the energies' moved an energy of adsorption by up to 0.02 eV (0.9%), a wider cell (where the site was the same) by 0.02 eV (0.9%), and more held layers by 0.02 eV (1.2%), where the percentages are of those energies' mean size.", "method": "Plane-wave PAW DFT in our DFT code. rev-vdW-DF2 made the structures and vibrations, from starts that learned potentials proposed, and r²SCAN+rVV10, optB88-vdW and RPBE are single points on those structures. optB88-vdW is close kin to rev-vdW-DF2, so their agreement shows little. RPBE has no dispersion, so it binds large fragments too weakly, to the slab and to each other. A star marks what is adsorbed. Energies are electronic, with no zero-point energy unless they say so. PET-MAD ran with D3 dispersion. The slab is Al72Ru54, with its lowest 72 atoms held, in a cell of 1.61 nm² by 27.5 Å, with a dipole correction. Its k-mesh is 2×2 shifted for structures and 3×3 for energies, which are extrapolated from a Gaussian smearing of 0.2 eV. Each energy had a search for lower electronic states. rev-vdW-DF2's also tested for a magnet, and the other methods have spin only where it found one. In a bond or a structure the slab's atoms are marked (s) and the layer's (l), and z is from the slab's highest atom under the layer alone. Atoms count as bonded within 1.22 times the sum of their covalent radii plus 0.1 Å, and hollows of different stacking aren't told apart. Wavenumbers are with the slab held still, so by the reduced mass the stretch of a bond to one of its atoms is too low, by up to about half where that atom is much the lighter. The layer is held still too, so the stretch of a heavy atom's bond to one of its light atoms can be several times too low. The layer's copies are spectators, and whatever the equation names is added to them. Every structure has that same count, which stay whole on the slab but are arranged anew, and its energy is taken against the layer alone, as its own search arranged it, which needn't be the lowest way. What is added can squeeze the spectators into the rest of a small cell, which can cost more than on a wide face at this coverage. Only a metal atom that is added, bare or in a complex, may bond to spectators, and not if one of its ligands is their like. Any other bond to one counts as another species, and so as another step. Whether such a layer would form, or last at a process's temperature, isn't tested here. Each reactant and product is at its lowest found, in a cell of its own with the whole layer. But Ru(chd)(CO)3* was sought by landing the free molecule, so a lower form may lie behind a barrier. A path may pass through such a form, and the values still count from the given one.", "the_layer_alone_in_rev-vdW-DF2": {"copies_by_their_bonds": {"C to 1 Al": 3}}, "search": "The learned potential PET-MAD began 64 scans, tried tops in 96 further arrangements of the spectators, and refined the lowest. Another search began from a low pose of Ru(chd)(CO)3* that DFT had relaxed. DFT tried only the lowest few paths, and a lower one may exist. Moves between sites, of the spectators too, are taken to be faster than the step.", "known_errors": ["Against 15 barriers of small molecules on Ru, Rh, Ir and NiAl, derived from measurements (three are those of functionals that match molecular beams, one of them RPBE), the mean absolute error was 0.41 eV (46% of the mean size) in rev-vdW-DF2, 0.50 (55%) in r²SCAN+rVV10, 0.35 (39%) in optB88-vdW and 0.16 (18%) in RPBE. On average rev-vdW-DF2 put the 7 from the gas 0.56 eV (77%) too low, the 5 splittings on the surface 0.29 eV (31%) too low and the 3 recombinations 0.28 eV (22%) too high. In rev-vdW-DF2, 29 differences between them of over 0.2 eV (0.87 on average) were 58% off, and 86% had the right sign. So rev-vdW-DF2 missed our pass mark (0.2 eV and 25%, with differences under 50% off and 85% right in sign). RPBE met it. Trends between faces are barely tested. No measured case had a halogen, a precursor or a large ligand, or was on Mo or a silicide.", "In all 26 whole reactions that were checked against tabulated enthalpies (of metal halides, carbonyls and RuO₄), all four methods put the way from the gaseous precursor to the film too far uphill, by a mean 1.6 to 1.9 eV a molecule (47% to 57% of the mean size). Their spread doesn't show this error, and how it's shared among the steps is unknown.", "That check is of clean faces. Among spectators only two values were checked, water's binding among O on Ru and CO's barrier to burning among O on Rh (with 0.44 of a layer, against the measured 0.5), and the mean absolute error was 0.18 eV (20% of the mean size) in rev-vdW-DF2, 0.33 (37%) in r²SCAN+rVV10, 0.18 (21%) in optB88-vdW and 0.27 (30%) in RPBE. These are too few for a pass.", "A lower arrangement may exist. A fragment that is no step's reactant has seldom had such a start.", "Of 161 random states and tops on covered faces, a search twice as long from another seed found one lower by over 0.1 eV for 29 (18%), by 1.12 eV at most, and only a higher one for 25. It found one for 1 of the 2 that had none.", "In 14 random cases with no spin in the narrower cells, VASP's r²SCAN+rVV10 gave the saddles' heights over their two ends within 0.008 eV of this program's on average (1.0% of their mean size), and 0.04 eV at worst."], "outcome": "The top is a saddle that was converged on DFT's forces, with a negative curvature along its mode. DFT relaxations from its two sides gave the structures before and after it. Those could stop at 0.05 eV/Å, so either may be a shelf and no true minimum. It's the highest point of a path of several stages, not all of which DFT followed. The reactants are still whole on both sides of this saddle, so it only changes how they're bound. ", "top_above_the_reactants_eV": {"covered": {"r²SCAN+rVV10": 1.06, "optB88-vdW": 0.91, "RPBE": 0.98}}, "top_above_the_free_molecule_eV": {"covered": {"r²SCAN+rVV10": -0.7, "optB88-vdW": -1.12, "RPBE": 1.15, "signs": "differ, but only by RPBE's"}}, "rates": {"about": "By transition-state theory, at kT/h over the highest in free energy of the top and the two sides, with no tunnelling, diffusion or count of equivalent paths. Where two fragments meet, a constant is per site, and is to be multiplied by both coverages. The adsorbate's atoms vibrate harmonically on a rigid slab, with imaginary modes and those under 50 cm⁻¹ raised to that, which understates the entropy of what is loosely bound. They leave out the layer's own vibrations and the entropy of its arrangements. The products apart have no energy here, so no rise to them is counted.", "°C": [200, 300, 400], "forward": {"rev-vdW-DF2_zero_point_change_to_the_top_eV": -0.06, "rev-vdW-DF2_prefactor_over_the_top_at_300_°C_per_s": "6.6e+12", "log10_rate_constant_per_s": {"rev-vdW-DF2": [3.4, 5.1, 6.3], "r²SCAN+rVV10": [2.1, 4.0, 5.3], "optB88-vdW": [3.7, 5.3, 6.5], "RPBE": [3.0, 4.7, 6.0], "range": [1.6, 1.3, 1.2], "range_without_RPBE": [1.6, 1.3, 1.2]}}, "from_the_gas": {"about": "Of an ideal gas that is trapped at every collision, and then either leaves or takes this step, on 15 sites a nm². It assumes a free way to where the path begins, which may be a ready hole in the layer, so the real chance may be orders of magnitude lower.", "collisions_per_site_and_s_at_10_Pa": [5000.0, 4500.0, 4200.0], "log10_chance_per_collision_if_the_way_in_is_free": {"rev-vdW-DF2": [0.0, -0.1, -0.4], "r²SCAN+rVV10": [0.0, -0.4, -1.1], "optB88-vdW": [0.0, 0.0, 0.0], "RPBE": [-18.6, -16.5, -15.0], "range": [18.6, 16.5, 15.0], "range_without_RPBE": [0.0, 0.4, 1.1]}}}, "in_rev-vdW-DF2": {"apart": {"Ru(chd)(CO)3*": "Ru to 1 Al; C to 1 Al; O to 1 Al (×2)"}, "along_the_path": {"before": {"eV_against_the_top_on_the_structures_mesh": -0.64, "parting_Ru1–C2_Å": 2.19, "bonded": "C to 1 Al; O to 1 Al (×2)"}, "top": {"eV_against_the_top_on_the_structures_mesh": 0.0, "parting_Ru1–C2_Å": 2.13, "bonded": "Ru to 1 Al; C to 1 Al; O to 1 Al (×2)"}, "after": {"eV_against_the_top_on_the_structures_mesh": -0.8, "parting_Ru1–C2_Å": 2.36, "bonded": "Ru to 2 Al; O to 1 Al (×2)"}}, "at_the_top": {"bonds_to_the_slab_Å": {"Ru1–Al(s)": [3.08], "C18–Al(s)": [2.12], "O19–Al(s)": [1.89], "O21–Al(s)": [1.99]}, "own_bonds_Å": {"Ru1–C2": 2.13, "C2–C4": 1.44, "C4–C6": 1.37, "C6–C8": 1.49, "C8–C11": 1.53, "Ru1–C14": 2.2, "C2–C14": 1.45, "C11–C14": 1.51, "Ru1–C16": 1.84, "C16–O17": 1.16, "Ru1–C18": 2.05, "C18–O19": 1.29, "Ru1–C20": 1.88, "C20–O21": 1.22}, "bader_charge_e": -2.0, "bader_charges_e": {"Ru1": 0.69, "C2": -0.11, "C4": -0.05, "C6": -0.07, "C8": 0.04, "C11": 0.06, "C14": -0.12, "C16": 0.9, "O17": -1.13, "C18": -0.02, "O19": -1.31, "C20": 0.46, "O21": -1.32}, "work_function_eV": {"the_layer_alone": 3.76, "with_it": 3.96}, "wavenumbers_cm-1": "183i 42 50 58 75 88 97 103 119 140 175 195 221 247 288 319 354 364 377 397 427 455 483 511 524 542 545 579 605 684 755 829 838 889 893 924 957 979 986 1062 1099 1122 1144 1214 1220 1263 1307 1326 1342 1388 1402 1425 1534 1565 1933 2538 2880 2926 2990 3036 3042 3071 3083", "to_the_nearest_spectators_Å": ["H13–H(l) 2.46", "O19–H(l) 2.54", "O17–H(l) 2.57"]}}, "notes": ["The clean face's top is no saddle.", "In RPBE the reactant lies above the free molecule at this structure, so barriers and rates from that state mean little there."], "doubts": ["The barrier to getting through the layer from the gas has no estimate here, and may be what limits this step."], "run_times": ["a search for a fragment's layers with the learned potential PET-MAD (269 atoms): 10,760 s on 16 vCPUs (AMD EPYC).", "anneals by molecular dynamics, and relaxations with a learned potential, and not DFT (165 atoms): 103 s on one shared H100.", "relaxations with a learned potential, and not DFT (165 atoms): 2 s on one shared H100.", "rev-vdW-DF2 relaxation of a slab in our DFT code, 4 runs (165 atoms): 365 to 1,271 s each on 16 vCPUs (AMD EPYC, Intel Xeon).", "rev-vdW-DF2 single point on a slab in our DFT code, with a search for lower electronic states, 3 runs (165 to 186 atoms): 56 to 1,006 s each on 16 vCPUs (AMD EPYC, Intel Xeon).", "a search for a fragment's poses with the learned potential PET-MAD (147 atoms): 1,534 s on 16 vCPUs (AMD EPYC).", "a search for a step's saddles with the learned potential PET-MAD, 4 runs (147 to 186 atoms): 3,980 to 12,328 s each on 16 vCPUs (AMD EPYC, Intel Xeon).", "a search for a fragment's poses among spectators with the learned potential PET-MAD (186 atoms): 855 s on 16 vCPUs (AMD EPYC).", "rev-vdW-DF2 search for a saddle and its ends in our DFT code, with the learned potential PET-MAD choosing the steps, 3 runs (186 atoms): 1,991 to 10,432 s each on 16 vCPUs (AMD EPYC).", "r²SCAN+rVV10 single point on a slab in our DFT code, with a search for lower electronic states, 2 runs (165 to 186 atoms): 206 to 255 s each on 16 vCPUs (AMD EPYC).", "optB88-vdW single point on a slab in our DFT code, with a search for lower electronic states, 2 runs (165 to 186 atoms): 126 to 193 s each on 16 vCPUs (AMD EPYC, Intel Xeon).", "RPBE single point on a slab in our DFT code, with a search for lower electronic states, 2 runs (165 to 186 atoms): 69 to 252 s each on 16 vCPUs (AMD EPYC, Intel Xeon).", "rev-vdW-DF2 force constants of an adsorbate by finite differences in our DFT code, 4 runs (186 atoms): 1,525 to 2,399 s each on 16 vCPUs (Intel Xeon)."]}